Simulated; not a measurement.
{"formula": "CH4CsN3", "space_group": "Pnma", "property": "core-level shift in X-ray photoemission", "of": {"line": "C 1s", "reference": "graphite, in space group 194"}, "method": {"name": "r²SCAN without spin–orbit coupling, with a core electron taken out of one atom in a supercell of 72 atoms, and the valence electrons relaxed (ΔSCF). Our own script subtracts the reference crystal's result", "program": "VASP 6.6.1, with our DFT code and pydefect 0.10.1 for a charged supercell's images", "known_error": "In our tests on 31 lines of mostly covalent crystals with a gap and no oxygen or halogen, it missed the measured shifts by 0.3 eV on average, usually too high, and by about 0.9 in diamond, AlN and ZnS, while in ionic oxides most shifts were about 1 eV too high."}, "notes": ["The hole leaves the supercell charged. The screening part includes a correction of +0.75 eV for its periodic images, with the electrons' permittivity of 2.9 to 3.3 that our DFT code gives in r²SCAN.", "Counted from the valence band's top, as the known error's measurements of such crystals are too, a shift tells as much of that top as of the atom's charge. Counted from the Fermi level, as most spectra are, the line would lie higher by up to that top's real distance from the conduction band. The top is r²SCAN's, whose error differs between kinds of state, so a small shift between two crystals with unlike tops may be the functional's.", "A positive shift is a higher binding energy than the reference's. The initial-state part is from the level's depth in the ground state, and the screening part is positive where the hole is screened less well than in the reference. Satellites, vibrations and surfaces are left out.", "The level's depth is from the crystal's own cell, and the screening part from two runs of the supercell with the same settings, with the hole and without. There the hole's atom is a species of its own, and the others may have softer PAW files.", "The reference was calculated at its measured structure.", "The remaining notes are on the crystal's structure and ground state.", "The gap in r²SCAN+rVV10 is typically 20 to 30% too narrow, by our tests."], "values": {"binding_energy_from_the_valence_band_top_eV": 286.28, "binding_energy_shift_eV": 1.88, "initial_state_part_eV": 0.44, "screening_part_eV": 1.44, "counted_from": "the valence band's top", "reference_counted_from": "the Fermi level"}, "structure": {"cell": {"a": 7.042, "b": 7.17, "c": 7.748}, "sites": [["Cs", "4c", 0.0167, 0.25, 0.0787], ["C", "4c", 0.1225, 0.25, 0.6307], ["N", "4c", -0.0128, 0.25, 0.5026], ["N", "8d", 0.1805, 0.0813, 0.6834], ["H", "8d", 0.0598, 0.6277, 0.5501], ["H", "8d", 0.2162, 0.5997, 0.2742]], "relaxed_in": "r²SCAN+rVV10", "starting_structure": "a calculated one from the Materials Project"}, "ground_state": {"method": "r²SCAN+rVV10", "program": "our DFT code", "energy_above_hull_meV_per_atom": 0, "magnetic_order": "none"}, "run_times": {"this_property": ["Our DFT code, r²SCAN DFPT permittivity and Born charges with their ground state (36 atoms, 36 k-points, further k-points of its own for the field's response): 21 s on 16 vCPUs (AMD EPYC).", "pydefect, image-charge correction: 1 s on 4 vCPUs (AMD EPYC).", "Its runs, timed or not, include those on its reference."]}}